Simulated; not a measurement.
{"material": "amorphous Al₀.₈Hf₀.₂O₁.₆ on monolayer WSe₂", "family": "amorphous insulators on monolayer channels", "design": {"channel": "WSe2", "host": "Al", "guest": "Hf", "share": 0.2, "nitrogen": 0}, "what": "one periodic stack of amorphous Al₀.₈Hf₀.₂O₁.₆ and monolayer WSe₂, with two interfaces", "formula": "Al44Hf11W12H8O92Se24", "method": "A stack is periodic, with one perfect trigonal prismatic sheet of 12 formula units between the two faces of a film of the insulator. The film was melted and quenched alone by the learned potential PET-MAD, with every mass set to 25 u, and four hydrogens on each face, which extra anions balance (two H₂O in an oxide). Restraints kept it within 21 Å, the anions apart, and each hydrogen on an anion near its face. That potential, with D3's dispersion, laid the sheet on the film and set the stack's height. Then r²SCAN+rVV10 relaxed its atoms for up to about eight steps at Γ, and r²SCAN at one other k-point lined up the sheet and the film's middle by the potentials at their atoms. The insulator's edges are medians over 6 cells of the glass alone, which PET-MAD quenched and r²SCAN relaxed. They are from PBE0 with 1/ε∞ of exact exchange, in one snapshot of PET-MAD's zero-point and 300 K vibrations. The sheet is cut from the 2H crystal, as r²SCAN+rVV10 relaxes that. Its edges are the free sheet's in HSE06, each moved as spin–orbit coupling moves r²SCAN's. The code is our DFT code, but for the crystal, the spin–orbit shifts and the glass's ε∞, which are VASP's.", "check_against_measurements": {"summary": "This method failed its check, against 20 barriers for holes by photoemission on MoS₂ and WS₂ of one or more layers. A change of insulator was 1.31 eV off (root mean square), where 0.5 was allowed and predicting no change gives 1.28. The values were 1.0 eV off, and the worst, one each of TiO₂ and ZnO, 2.5 eV. Three changes of channel on silica were 0.95 eV off, against 0.57. Six conduction edges by internal photoemission were from 0.4 eV too low to 1.4 eV too high. These figures are from before hydrogen was tethered to the anions in the melt. The channel's gap, which the barrier for electrons subtracts, is unchecked, as are the density, the permittivity and the bonds.", "properties": {}}, "caveats": ["The barriers rest on the dipoles of the film's faces, which the potential and the assumed amount of hydrogen set, and the standard errors leave that out. The potential feels no long-range field, and nothing keeps a film unpolarised. So a stack's barriers are for the film's middle, between faces whose own can differ by 2 eV. An insulator that is grown on a sheet may meet it quite differently, and its screening of the sheet's gap isn't included.", "A stack has a gap if r²SCAN gives it over 0.3 eV at its one k-point. The others are averaged in, and the mean is unsound if they are the majority.", "By our own rule, a cell is partly crystallised if its cations' strongest Bragg peak is over half a perfect crystal's. Glassy ones have 0.15 to 0.4 of it, and some lie between.", "The hybrid's gaps of these glasses can miss those of real films by about 2 eV either way. Silica's is 9.9 eV against a measured 8.9 (Afanas'ev and Stesmans, 2000).", "The quick quench leaves defects in some films, such as molecules of water, or silicon with under four anions."], "this_stack": {"electron_barrier_ev": 1.886, "hole_barrier_ev": 3.435, "r2scan_gap_at_one_k_point_ev": 2.261}, "mean_of_all_stacks": {"electron_barrier_ev": 1.613, "hole_barrier_ev": 3.702, "percent_with_a_gap": 100.0}, "partly_crystallised": false, "strongest_bragg_peak_of_the_cations": 0.238, "closest_pair_across_without_hydrogen": {"atoms": "Se–O", "angstrom": 2.93}, "hydrogens_on_no_anion": 0, "oxygens_with_two_or_more_hydrogens": 0, "quench_ps": 14.4, "structure_from_learned_potential": {"lattice_angstrom": [[11.424, 0.0, 0.0], [-5.712, 9.894, 0.0], [0.0, 0.0, 25.952]], "sites_fractional": [["W", 0.1752, 0.7005, 0.064], ["Se", 0.842, 0.3653, 1.0], ["Se", 0.8428, 0.3652, 0.1286], ["W", 0.343, 0.0332, 0.064], ["Se", 0.0084, 0.6983, 1.0], ["Se", 0.0091, 0.6994, 0.1282], ["W", 0.1762, 0.2, 0.0628], ["Se", 0.8419, 0.8641, 0.9998], ["Se", 0.8429, 0.8656, 0.1287], ["W", 0.3445, 0.5323, 0.0636], ["Se", 0.0075, 0.1982, 0.9995], ["Se", 0.0081, 0.1967, 0.1269], ["W", 0.5091, 0.8648, 0.0641], ["Se", 0.175, 0.5321, 0.0009], ["Se", 0.1769, 0.5334, 0.1265], ["W", 0.5096, 0.3658, 0.0642], ["Se", 0.1757, 0.0319, 0.9997], ["Se", 0.1763, 0.035, 0.1267], ["W", 0.6759, 0.6986, 0.0644], ["Se", 0.3442, 0.3664, 0.9992], ["Se", 0.3418, 0.3649, 0.1277], ["W", 0.8409, 0.0303, 0.0638], ["Se", 0.5099, 0.6987, 0.9997], ["Se", 0.5089, 0.6984, 0.1283], ["W", 0.6762, 0.1989, 0.0644], ["Se", 0.3425, 0.8656, 0.0001], ["Se", 0.3422, 0.8662, 0.1279], ["W", 0.8423, 0.5317, 0.0644], ["Se", 0.5107, 0.1999, 0.0003], ["Se", 0.5093, 0.199, 0.1282], ["W", 0.0087, 0.8655, 0.064], ["Se", 0.6763, 0.5322, 0.0002], ["Se", 0.6758, 0.5318, 0.1286], ["W", 0.0072, 0.3642, 0.0639], ["Se", 0.6751, 0.0318, 0.0], ["Se", 0.675, 0.0311, 0.1281], ["Al", 0.4863, 0.5026, 0.6172], ["O", 0.397, 0.9774, 0.7491], ["Al", 0.2745, 0.0745, 0.4991], ["O", 0.5062, 0.0315, 0.2389], ["O", 0.7365, 0.7761, 0.7787], ["Al", 0.8528, 0.9498, 0.7711], ["O", 0.9563, 0.291, 0.7365], ["O", 0.8231, 0.8671, 0.295], ["O", 0.6283, 0.6184, 0.2751], ["O", 0.367, 0.0547, 0.894], ["O", 0.301, 0.0878, 0.5653], ["Al", 0.7519, 0.5696, 0.3031], ["O", 0.5432, 0.5031, 0.4362], ["Al", 0.1789, 0.179, 0.7771], ["O", 0.9239, 0.6865, 0.2878], ["O", 0.2757, 0.5257, 0.8868], ["O", 0.8734, 0.1, 0.4829], ["Al", 0.6765, 0.9662, 0.6972], ["O", 0.4434, 0.9002, 0.4096], ["O", 0.5854, 0.9473, 0.3245], ["Al", 0.9352, 0.3883, 0.6842], ["O", 0.3146, 0.716, 0.507], ["Hf", 0.5067, 0.3483, 0.7876], ["O", 0.4338, 0.0377, 0.6573], ["Hf", 0.3243, 0.9806, 0.2674], ["Al", 0.1837, 0.302, 0.4911], ["O", 0.1484, 0.2141, 0.7124], ["Al", 0.6475, 0.4214, 0.5679], ["O", 0.8547, 0.2767, 0.8289], ["O", 0.2038, 0.8899, 0.4793], ["Al", 0.878, 0.2428, 0.3516], ["O", 0.2294, 0.186, 0.4738], ["Al", 0.1991, 0.5922, 0.6513], ["O", 0.835, 0.0812, 0.3737], ["O", 0.812, 0.117, 0.245], ["O", 0.0385, 0.5762, 0.4764], ["O", 0.8264, 0.487, 0.5716], ["O", 0.078, 0.3485, 0.46], ["O", 0.8582, 0.4758, 0.7295], ["Al", 0.7809, 0.3011, 0.5793], ["O", 0.5328, 0.7049, 0.3543], ["O", 0.031, 0.01, 0.7714], ["Al", 0.9841, 0.1938, 0.2543], ["O", 0.7776, 0.1397, 0.5793], ["Hf", 0.8493, 0.4509, 0.8084], ["O", 0.0585, 0.0946, 0.2498], ["O", 0.5985, 0.9063, 0.5076], ["Hf", 0.5678, 0.098, 0.3755], ["O", 0.4603, 0.6477, 0.589], ["O", 0.1868, 0.5164, 0.5896], ["Hf", 0.7544, 0.8865, 0.4916], ["Al", 0.2787, 0.3828, 0.6946], ["Hf", 0.0124, 0.9061, 0.2649], ["O", 0.6663, 0.0948, 0.7334], ["O", 0.6245, 0.465, 0.637], ["O", 0.6185, 0.9126, 0.6335], ["O", 0.0865, 0.2396, 0.5521], ["Hf", 0.5292, 0.6275, 0.7519], ["O", 0.8126, 0.0396, 0.8109], ["O", 0.7756, 0.8214, 0.4173], ["O", 0.7193, 0.2037, 0.3238], ["Al", 0.9108, 0.1206, 0.5498], ["O", 0.7237, 0.5714, 0.3712], ["Al", 0.4892, 0.7433, 0.6495], ["O", 0.4762, 0.4756, 0.8321], ["O", 0.5989, 0.2459, 0.5771], ["Al", 0.3087, 0.8758, 0.6931], ["Al", 0.0836, 0.4909, 0.4293], ["O", 0.0701, 0.5661, 0.2927], ["O", 0.4515, 0.3986, 0.3328], ["O", 0.0656, 0.5031, 0.808], ["Hf", 0.3733, 0.7425, 0.3567], ["O", 0.3025, 0.7812, 0.8389], ["Al", 0.1474, 0.4624, 0.2897], ["O", 0.2285, 0.5882, 0.3915], ["Al", 0.3222, 0.5997, 0.5451], ["Al", 0.4878, 0.2825, 0.2949], ["Al", 0.4404, 0.0957, 0.5918], ["Hf", 0.4011, 0.9025, 0.4879], ["Al", 0.7999, 0.6651, 0.7787], ["O", 0.849, 0.0131, 0.7061], ["O", 0.5648, 0.0605, 0.8357], ["O", 0.1909, 0.7084, 0.737], ["O", 0.3587, 0.19, 0.248], ["Al", 0.0591, 0.7348, 0.4525], ["Al", 0.6008, 0.2511, 0.4652], ["O", 0.1509, 0.883, 0.8058], ["Hf", 0.7303, 0.8923, 0.3522], ["Al", 0.3184, 0.4649, 0.8341], ["O", 0.1371, 0.9203, 0.3178], ["Al", 0.0357, 0.6761, 0.7062], ["O", 0.5008, 0.6001, 0.6753], ["O", 0.857, 0.3333, 0.5137], ["O", 0.5153, 0.4525, 0.5554], ["Al", 0.9844, 0.1812, 0.6966], ["O", 0.3926, 0.4076, 0.7418], ["O", 0.0225, 0.2997, 0.3128], ["O", 0.9334, 0.7379, 0.7344], ["O", 0.7797, 0.3253, 0.6516], ["Al", 0.8679, 0.5027, 0.5036], ["O", 0.4716, 0.9755, 0.5618], ["Al", 0.4741, 0.5602, 0.3137], ["Al", 0.226, 0.6453, 0.7922], ["O", 0.3277, 0.473, 0.5062], ["O", 0.8397, 0.9465, 0.5596], ["Al", 0.697, 0.4106, 0.685], ["Al", 0.7215, 0.1189, 0.8028], ["O", 0.654, 0.5327, 0.7492], ["Al", 0.7334, 0.6493, 0.4365], ["O", 0.6861, 0.1645, 0.4418], ["Al", 0.1505, 0.3501, 0.6034], ["O", 0.5548, 0.8073, 0.7208], ["O", 0.4404, 0.108, 0.4767], ["O", 0.1476, 0.8665, 0.6903], ["O", 0.5714, 0.2795, 0.3999], ["O", 0.3375, 0.7579, 0.6538], ["O", 0.0337, 0.5621, 0.6599], ["Al", 0.0813, 0.8937, 0.7491], ["O", 0.9207, 0.3608, 0.4018], ["Al", 0.8748, 0.2465, 0.4592], ["O", 0.8605, 0.6169, 0.8303], ["O", 0.1627, 0.9083, 0.2211], ["Al", 0.6267, 0.9807, 0.5712], ["O", 0.3227, 0.5572, 0.2972], ["O", 0.2782, 0.805, 0.3076], ["O", 0.6556, 0.3367, 0.821], ["Hf", 0.3364, 0.9805, 0.824], ["O", 0.1044, 0.3675, 0.2293], ["Al", 0.5257, 0.1125, 0.7137], ["Al", 0.0881, 0.7353, 0.3237], ["O", 0.5633, 0.2777, 0.7205], ["O", 0.0008, 0.2814, 0.6427], ["Al", 0.0175, 0.3306, 0.8012], ["O", 0.6564, 0.6838, 0.498], ["Al", 0.565, 0.4224, 0.3849], ["O", 0.2085, 0.4851, 0.6955], ["O", 0.6789, 0.4098, 0.4941], ["O", 0.8801, 0.6634, 0.4698], ["O", 0.0708, 0.7112, 0.3882], ["O", 0.3542, 0.5991, 0.7894], ["Al", 0.6572, 0.0757, 0.2717], ["O", 0.3228, 0.1673, 0.7952], ["O", 0.1599, 0.3058, 0.8129], ["O", 0.6566, 0.3999, 0.2852], ["Al", 0.5037, 0.5252, 0.4983], ["O", 0.307, 0.3715, 0.6285], ["O", 0.4421, 0.122, 0.3259], ["H", 0.9823, 0.5243, 0.2765], ["H", 0.6833, 0.7176, 0.2716], ["H", 0.2736, 0.1894, 0.2449], ["H", 0.1463, 0.3997, 0.1962], ["H", 0.3439, 0.7586, 0.8667], ["H", 0.222, 0.4762, 0.9159], ["H", 0.5768, 0.1042, 0.8687], ["H", 0.312, 0.0626, 0.9203]]}, "structure_after_r2scan": {"lattice_angstrom": [[11.424, 0.0, 0.0], [-5.712, 9.894, 0.0], [0.0, 0.0, 25.952]], "sites_fractional": [["W", 0.1667, 0.7207, 0.0631], ["Se", 0.8334, 0.3859, 0.9984], ["Se", 0.8337, 0.3856, 0.1276], ["W", 0.3345, 0.053, 0.0629], ["Se", 0.0001, 0.7192, 0.9983], ["Se", 0.9996, 0.7195, 0.1275], ["W", 0.1669, 0.2195, 0.062], ["Se", 0.833, 0.8843, 0.9982], ["Se", 0.8341, 0.886, 0.1275], ["W", 0.3342, 0.553, 0.0629], ["Se", 0.9993, 0.2191, 0.9979], ["Se", 0.998, 0.2161, 0.1258], ["W", 0.5, 0.8854, 0.0628], ["Se", 0.1662, 0.5532, 0.9993], ["Se", 0.1668, 0.5539, 0.1267], ["W", 0.501, 0.3859, 0.0633], ["Se", 0.1673, 0.0525, 0.9983], ["Se", 0.1677, 0.0545, 0.1265], ["W", 0.667, 0.7188, 0.0631], ["Se", 0.3352, 0.3866, 0.9985], ["Se", 0.3329, 0.3852, 0.1272], ["W", 0.8322, 0.0508, 0.0621], ["Se", 0.5006, 0.7189, 0.9984], ["Se", 0.5003, 0.7193, 0.1275], ["W", 0.6673, 0.219, 0.063], ["Se", 0.3333, 0.8853, 0.9986], ["Se", 0.3342, 0.8864, 0.1273], ["W", 0.8338, 0.5525, 0.0629], ["Se", 0.5018, 0.2207, 0.9989], ["Se", 0.5012, 0.2189, 0.1277], ["W", 0.0005, 0.8858, 0.0627], ["Se", 0.6669, 0.5522, 0.9987], ["Se", 0.6676, 0.5526, 0.1277], ["W", 0.9992, 0.3852, 0.0628], ["Se", 0.6658, 0.0521, 0.998], ["Se", 0.6668, 0.0516, 0.127], ["Al", 0.4868, 0.4963, 0.6171], ["O", 0.4012, 0.9733, 0.7502], ["Al", 0.2734, 0.0671, 0.5005], ["O", 0.51, 0.0304, 0.2382], ["O", 0.7383, 0.764, 0.777], ["Al", 0.8526, 0.9389, 0.7712], ["O", 0.9588, 0.2828, 0.7373], ["O", 0.8275, 0.8682, 0.2957], ["O", 0.6336, 0.6189, 0.2761], ["O", 0.3687, 0.0569, 0.8931], ["O", 0.2984, 0.0775, 0.5668], ["Al", 0.7566, 0.5688, 0.3034], ["O", 0.5442, 0.5, 0.4359], ["Al", 0.1797, 0.1717, 0.7778], ["O", 0.9281, 0.6879, 0.2882], ["O", 0.2805, 0.5219, 0.8864], ["O", 0.873, 0.0953, 0.4831], ["Al", 0.678, 0.9591, 0.6976], ["O", 0.4463, 0.8965, 0.4095], ["O", 0.5895, 0.9457, 0.3237], ["Al", 0.9297, 0.3803, 0.6872], ["O", 0.3169, 0.7112, 0.5066], ["Hf", 0.5069, 0.3393, 0.7879], ["O", 0.4375, 0.0297, 0.6578], ["Hf", 0.3278, 0.9806, 0.266], ["Al", 0.1836, 0.2964, 0.4908], ["O", 0.1498, 0.2067, 0.7131], ["Al", 0.6473, 0.4145, 0.5685], ["O", 0.857, 0.2652, 0.8298], ["O", 0.2041, 0.8834, 0.4803], ["Al", 0.8801, 0.243, 0.3509], ["O", 0.2275, 0.1782, 0.4753], ["Al", 0.1995, 0.5835, 0.652], ["O", 0.8366, 0.0819, 0.3741], ["O", 0.8176, 0.1167, 0.2448], ["O", 0.0384, 0.5705, 0.476], ["O", 0.8261, 0.48, 0.5719], ["O", 0.0793, 0.343, 0.459], ["O", 0.852, 0.4577, 0.7335], ["Al", 0.7812, 0.2952, 0.5801], ["O", 0.5365, 0.7044, 0.3548], ["O", 0.0316, 0.0025, 0.7723], ["Al", 0.9899, 0.1955, 0.2543], ["O", 0.7774, 0.1333, 0.5798], ["Hf", 0.8491, 0.4404, 0.8116], ["O", 0.0657, 0.0975, 0.2512], ["O", 0.6011, 0.9018, 0.508], ["Hf", 0.57, 0.0946, 0.3742], ["O", 0.4592, 0.6409, 0.5894], ["O", 0.1869, 0.5103, 0.59], ["Hf", 0.7571, 0.882, 0.4921], ["Al", 0.2801, 0.3746, 0.6948], ["Hf", 0.0177, 0.9078, 0.2655], ["O", 0.669, 0.0883, 0.7341], ["O", 0.6226, 0.457, 0.6373], ["O", 0.6199, 0.9053, 0.6338], ["O", 0.0866, 0.2359, 0.5516], ["Hf", 0.5313, 0.6199, 0.7518], ["O", 0.8048, 0.0214, 0.8112], ["O", 0.7783, 0.82, 0.4177], ["O", 0.7213, 0.2017, 0.3231], ["Al", 0.9114, 0.116, 0.5499], ["O", 0.7272, 0.5691, 0.3717], ["Al", 0.4903, 0.7362, 0.65], ["O", 0.4837, 0.4754, 0.8299], ["O", 0.5983, 0.2388, 0.5779], ["Al", 0.3145, 0.8706, 0.6943], ["Al", 0.0847, 0.4857, 0.429], ["O", 0.0747, 0.5679, 0.2917], ["O", 0.4549, 0.3981, 0.3327], ["O", 0.0674, 0.496, 0.8089], ["Hf", 0.3753, 0.7395, 0.3563], ["O", 0.3042, 0.7726, 0.8407], ["Al", 0.152, 0.4643, 0.2888], ["O", 0.2289, 0.5855, 0.391], ["Al", 0.3221, 0.5943, 0.5451], ["Al", 0.4904, 0.2811, 0.2945], ["Al", 0.4403, 0.088, 0.5923], ["Hf", 0.4027, 0.898, 0.4877], ["Al", 0.8012, 0.6527, 0.7769], ["O", 0.8506, 0.0056, 0.7065], ["O", 0.5657, 0.0519, 0.837], ["O", 0.1975, 0.705, 0.7386], ["O", 0.3604, 0.189, 0.2481], ["Al", 0.0596, 0.7298, 0.4527], ["Al", 0.5992, 0.2456, 0.4649], ["O", 0.1535, 0.8766, 0.8067], ["Hf", 0.734, 0.8927, 0.3524], ["Al", 0.3235, 0.4601, 0.8342], ["O", 0.1435, 0.9218, 0.3175], ["Al", 0.0471, 0.6775, 0.7065], ["O", 0.5044, 0.5944, 0.6752], ["O", 0.858, 0.3271, 0.5141], ["O", 0.5167, 0.4478, 0.5553], ["Al", 0.986, 0.1738, 0.6966], ["O", 0.3958, 0.4007, 0.7412], ["O", 0.0248, 0.3025, 0.3121], ["O", 0.9395, 0.7297, 0.7349], ["O", 0.7779, 0.3202, 0.6527], ["Al", 0.8679, 0.4964, 0.5037], ["O", 0.4717, 0.9681, 0.5623], ["Al", 0.4788, 0.5605, 0.3138], ["Al", 0.2283, 0.6379, 0.7935], ["O", 0.3281, 0.4672, 0.5065], ["O", 0.8447, 0.9423, 0.5595], ["Al", 0.6939, 0.4073, 0.6877], ["Al", 0.7218, 0.1086, 0.8042], ["O", 0.6572, 0.521, 0.7459], ["Al", 0.7355, 0.6471, 0.4364], ["O", 0.6859, 0.1608, 0.4414], ["Al", 0.1505, 0.3436, 0.6035], ["O", 0.5559, 0.8004, 0.7212], ["O", 0.4404, 0.1028, 0.4785], ["O", 0.1541, 0.8633, 0.6914], ["O", 0.5695, 0.2746, 0.4], ["O", 0.3376, 0.75, 0.6546], ["O", 0.0345, 0.5541, 0.6633], ["Al", 0.0847, 0.8887, 0.7501], ["O", 0.9205, 0.3582, 0.402], ["Al", 0.874, 0.2409, 0.4586], ["O", 0.8577, 0.6069, 0.8302], ["O", 0.1644, 0.9096, 0.2202], ["Al", 0.6269, 0.9742, 0.5716], ["O", 0.3274, 0.5578, 0.2972], ["O", 0.2826, 0.8052, 0.3076], ["O", 0.6542, 0.3257, 0.8218], ["Hf", 0.3387, 0.9709, 0.8253], ["O", 0.1138, 0.3685, 0.2286], ["Al", 0.5294, 0.1069, 0.7138], ["Al", 0.0931, 0.7362, 0.3236], ["O", 0.5596, 0.2688, 0.7209], ["O", 0.0016, 0.2743, 0.6431], ["Al", 0.0201, 0.3242, 0.8019], ["O", 0.6567, 0.6792, 0.4984], ["Al", 0.568, 0.42, 0.3847], ["O", 0.2129, 0.4788, 0.6957], ["O", 0.6791, 0.4037, 0.4943], ["O", 0.8808, 0.6591, 0.4702], ["O", 0.0742, 0.7122, 0.3882], ["O", 0.3559, 0.5919, 0.7892], ["Al", 0.6615, 0.074, 0.2707], ["O", 0.3234, 0.1611, 0.7954], ["O", 0.1626, 0.2991, 0.8137], ["O", 0.6598, 0.3989, 0.2858], ["Al", 0.5047, 0.5203, 0.4982], ["O", 0.3071, 0.3645, 0.6285], ["O", 0.4454, 0.1201, 0.3251], ["H", 0.9912, 0.5311, 0.2725], ["H", 0.6886, 0.7181, 0.2727], ["H", 0.2742, 0.1866, 0.2451], ["H", 0.1744, 0.3873, 0.2001], ["H", 0.3437, 0.7486, 0.8689], ["H", 0.2319, 0.4779, 0.9171], ["H", 0.5772, 0.0989, 0.8693], ["H", 0.3121, 0.0714, 0.9166]]}, "definitions": "The barrier for holes is the channel's valence edge less the insulator's, and that for electrons is the insulator's conduction edge less the channel's. By our own rule, the glass's valence edge passes over one filled level for every 20 anions, which in oxides usually puts it 0.2 to 0.7 eV under the highest, and with nitrogen can put it further. Its conduction edge passes over up to as many empty levels that are spread over fewer than ten atoms.", "run_times": ["r²SCAN and HSE06 on the channel in our DFT code, 2 runs (3 to 12 atoms): 24 to 45 s each on 16 vCPUs (AMD EPYC, Intel Xeon).", "melt, quench and vibrations of the glass with PET-MAD, 6 runs (117 atoms): 940 to 1,363 s each on 4 vCPUs (Intel Xeon).", "r²SCAN relaxation of the glass in our DFT code, 6 runs (117 atoms): 84 to 136 s each on 16 vCPUs (AMD EPYC).", "levels of the glass in our DFT code, once with HSE06 and twice with dielectric-dependent PBE0, 6 runs (117 atoms): 218 to 411 s each on 16 vCPUs (AMD EPYC).", "melt and quench of the film with PET-MAD, 16 runs (155 atoms): 2,540 to 5,944 s each on 4 vCPUs (AMD EPYC).", "relaxation of the sheet on the film with PET-MAD and D3, 16 runs (191 atoms): 163 to 2,633 s each on 4 vCPUs (AMD EPYC, Intel Xeon).", "r²SCAN+rVV10 relaxation of the stack in our DFT code, 16 runs (191 atoms): 76 to 162 s each on 16 vCPUs (AMD EPYC, Intel Xeon)."]}